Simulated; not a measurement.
{"formula": "Rb2AgF4", "space_group": "I4/mmm", "property": "band gap", "method": {"name": "HSE06, without phonons or spin–orbit coupling", "program": "dft", "known_error": "We have no test on such magnets, and in our tests on 44 magnetic insulators of 3d metals HSE06 missed the measured gap by 0.7 eV on average."}, "notes": ["The least direct gap is taken within one spin.", "Coordinates of k are in the reciprocal axes of the conventional cell.", "The remaining notes are on the crystal's structure and ground state.", "Without a U, r²SCAN can turn an insulating oxide or halide with moments into a metal.", "r²SCAN can give a metal moments that are too large, or that the real one lacks, and can choose the wrong order."], "caution": "The crystal's structure or ground state is in some doubt; see the notes after the results.", "values": {"band_gap_eV": 0.13, "gap_type": "indirect", "valence_top_at": "zone-boundary point k = (0.5, 0.5, 0)", "conduction_bottom_at": "zone-boundary point k = (0, 0, 1)", "least_direct_gap_eV": 1.35, "least_direct_gap_at": "zone-boundary point k = (0.5, 0.5, 0)", "sizes_of_the_largest_moments_within_atomic_spheres_μB": {"Ag": 0.63, "F": 0.12}}, "structure": {"cell": {"a": 4.416, "c": 13.635}, "sites": [["Rb", "4e", 0, 0, 0.3589], ["Ag", "2a", 0, 0, 0], ["F", "4c", 0, 0.5, 0], ["F", "4e", 0, 0, 0.1576]], "relaxed_in": "r²SCAN", "starting_structure": "a calculated one, made by putting other elements into a structure from the Materials Project or the Crystallography Open Database and relaxing it with the learned potential PET-OMat"}, "ground_state": {"method": "r²SCAN", "program": "dft", "energy_above_hull_meV_per_atom": 4, "band_gap_eV": 0.0, "magnetic_order": "ferromagnetic", "kind_of_order_is_decided_in_this_method": false}, "notes_on_the_results": {"notes": ["Both edges belong to the minority spin.", "The remaining notes are on the crystal's structure and ground state.", "Learned potentials relaxed some other structures of this formula and put them higher, and DFT didn't calculate them, so one may still be lower.", "The magnetic order is undecided, since the lowest states are too close to rank with confidence.", "The Ag ions lie on a symmetry axis and, by a rough count from the net moment, may have their d level partly filled, and no run started from a Jahn–Teller distortion that alternates from ion to ion. So r²SCAN could have missed a gap that needs such a distortion, or an order of the orbitals or charges."]}, "run_times": {"this_property": ["HSE06 single point with band energies, 3 runs (7 atoms, 147 k-points, bands at 4 k-points, spin-polarised): 35 to 49 s each on 16 vCPUs (Intel Xeon), summing to 2.0 min.", "PBEsol+U single point, 2 runs (7 atoms, 32 k-points, spin-polarised): 6 s each on 4 vCPUs (Intel Xeon).", "PBEsol+U search for the lowest filling of the orbitals (7 atoms, 32 k-points, spin-polarised, light settings): 17 s on 4 vCPUs (Intel Xeon).", "Together these used 35 vCPU-minutes."]}}